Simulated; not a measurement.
{"property": "hyperfine couplings of a paramagnetic defect, as ESR and ENDOR would see them", "host": "silicon", "formula": "Si", "defect": "C on a site of Si next to N on a site of Si", "symbol": "C_Si–N_Si", "charge": 0, "spin_S": "1/2", "method": "Every coupling is calculated by DFT, and not measured, in the plane-wave PAW program VASP 6.6.1 (a patched build), with the tensors as in Szász, Hornos, Marsman and Gali (Phys. Rev. B 88, 075202). Each is under its method's name: the screened hybrid HSE06; DD-PBE0, an unscreened hybrid with a share of 1/ε∞ = 0.089 of exact exchange (with ε∞ from HSE06 in our DFT code); the meta-GGA r²SCAN; or the GGA PBEsol. With less exact exchange a trapped carrier tends to spread further. The cell has 216 sites, on r²SCAN's lattice from our DFT code, with the Γ point alone, a cutoff of 400 eV and the PAW files C, N and Si_GW. The starting structure and the spin came from an earlier search over sites, shapes and spins, in r²SCAN and HSE06 in our DFT code. HSE06 relaxed it at that spin, aiming at forces under 0.05 eV/Å. Each method was then made self-consistent at that one structure and spin, from HSE06's orbitals. To show the one k-point's error, which is probably smaller in the hybrids, PBEsol was also run on a 2×2×2 Monkhorst–Pack mesh. The contact term includes VASP's perturbative term for the core's polarisation at C and N, which VASP finds with a GGA's potential in every method. It leaves out the frozen core's polarisation at Si. The calculation is scalar-relativistic, with no spin–orbit coupling, and so has no g shift and no orbital term. It has no vibrations either. Nuclear spins, moments and abundances are from EasySpin's table, after Stone (IAEA INDC(NDS)-0658 and 0650).", "lab_check": "For nuclei other than transition-metal guests' own, the method passed its check against 73 measured couplings of 45 centres: HSE06's median error in a coupling's size was 7%, with 65 within 30%. DD-PBE0's was 7%, r²SCAN's 10% and PBEsol's 19%. HSE06's median error in 16 measured quadrupole couplings' sizes was 8%, and 58 of 71 centres had the point group of their source's model. Signs weren't checked, and many of the measured values were read from abstracts or from others' tables. Another 8 measured centres have no finished calculation.", "known_error": "In tests in HSE06 on a few centres, the largest coupling of the atom with the most spin changed by up to 7% in a cell twice as large (5 centres, in SiC, AlN, Si₃N₄ and HfO₂), by up to 3% with a higher cutoff and finer grids (9 centres), and by under 1% when relaxed further (10). In the first two of those tests, weaker couplings changed by up to 11% and 6%. All of those were at the Γ point. For five more centres in smaller cells of InGaZnO₄, In₂O₃ and ZnO, three of them at a mean-value point, the higher cutoff and finer grids changed none by over 4%. In narrower gaps the spin reaches further, and the errors are larger: for Se⁺ in Si, in PBEsol, 512 sites on a mesh changed the nearest Si's coupling by about 20%, and a weaker one by over a factor of two. Each PAW file was tested on a few small radicals or free ions, against all-electron X2C in PySCF in the same functional, with the coupling's operator by our own code. Each isotope below has VASP's error in a for the worst test with s-like spin, and for the worst with pure p or d spin, whose a comes from polarisation alone, where there was such a test. Those errors are percentages of the all-electron HSE06 value, and a positive one lies on the side away from zero. With p or d spin, much of r²SCAN's and PBEsol's difference from HSE06 in a is this error in the core's treatment, so b and the atoms' spins compare the functionals more fairly. The field gradients weren't tested in that way. Quadrupole couplings of B, Zn, Ga, Ge and In may be somewhat off. Searching 61 defects again, with three times the random moves, found a lower state at 7 of their 183 stable charges (4%).", "definitions": "Couplings are for H = S·A·I, with the state's whole spin S, and include the sign of the isotope's magnetic moment. The isotropic part a is the contact term. The axial part b is half of the dipolar principal value of largest size, so an axial tensor has a + 2b along its axis and a − b across it. At g = 2, 28.0 MHz splits a line by 1 mT. Vzz is the electric field gradient's principal value of largest size, and η is |Vxx − Vyy|/|Vzz|. In the methods other than HSE06, b and Vzz are from the principal values whose axes lie nearest to HSE06's. An atom's spin is the net spin, in electrons, of all the space that is nearer to it than to any other atom, so a vacancy's is shared among its neighbours. The parts by angular momentum are those within its PAW sphere, which misses much of a diffuse orbital and can take in some of a neighbour's. Places are in Å from the defect's middle. They and the axes are in the Cartesian frame of the primitive cell below. A small v is a vacancy.", "notes": ["In PBEsol the largest coupling of the atom with the most spin differs between the one k-point and the mesh by 50% of the larger, so the other methods' values may be rough too."], "structure_in_HSE06": {"in_words": "One C lies 0.61 Å from a 4-fold site of Si, with 3 Si at 1.90 Å. One N lies 0.59 Å from a 4-fold site of Si, with 3 Si at 1.83 Å. Those two atoms are 3.56 Å apart.", "atoms_as_element_x_y_z_spin": ["C -1.03 1.03 1.03 0.57", "N 1.03 -1.03 -1.03 0.01", "Si -0.31 -1.91 -1.91 0.00", "Si 1.91 0.31 -1.91 0.00", "Si 1.92 -1.92 0.31 0.00", "Si 0.39 1.93 1.93 0.00", "Si -1.93 1.93 -0.39 0.00", "Si -1.93 -0.39 1.93 0.00"]}, "spin_on_all_atoms_by_element": {"HSE06": {"C": 0.57, "N": 0.01, "Si": 0.42}, "DD-PBE0": {"C": 0.41, "N": 0.01, "Si": 0.59}, "r²SCAN": {"C": 0.47, "N": 0.01, "Si": 0.53}, "PBEsol": {"C": 0.17, "N": 0.01, "Si": 0.81}, "PBEsol on the mesh": {"C": 0.37, "N": 0.01, "Si": 0.62}}, "isotopes": {"¹³C": {"I": "1/2", "γ/2π_MHz/T": 10.708, "natural_abundance_percent": 1.07, "tests_on_radicals": {"with s-like spin": {"all_electron_a_in_HSE06_MHz": 288, "VASP's_error_percent": {"HSE06": 1, "r²SCAN": 9, "PBEsol": 5}}, "with pure p spin": {"all_electron_a_in_HSE06_MHz": 83.2, "VASP's_error_percent": {"HSE06": 5, "r²SCAN": 40, "PBEsol": 19}}, "VASP's_error_in_b_in_HSE06_percent": 3}}, "¹⁴N": {"I": "1", "γ/2π_MHz/T": 3.078, "Q_barn": 0.02044, "natural_abundance_percent": 99.632, "tests_on_radicals": {"with s-like spin": {"all_electron_a_in_HSE06_MHz": 127, "VASP's_error_percent": {"HSE06": 2, "r²SCAN": 13, "PBEsol": 5}}, "with pure p spin": {"all_electron_a_in_HSE06_MHz": 26.2, "VASP's_error_percent": {"HSE06": 6, "r²SCAN": 67, "PBEsol": 22}}, "VASP's_error_in_b_in_HSE06_percent": 3}}, "²⁹Si": {"I": "1/2", "γ/2π_MHz/T": -8.465, "natural_abundance_percent": 4.6832, "tests_on_radicals": {"with s-like spin": {"all_electron_a_in_HSE06_MHz": -416, "VASP's_error_percent": {"HSE06": 1, "r²SCAN": -5, "PBEsol": 2}}, "with pure p spin": {"all_electron_a_in_HSE06_MHz": -145, "VASP's_error_percent": {"HSE06": 3, "r²SCAN": -15, "PBEsol": 8}}, "VASP's_error_in_b_in_HSE06_percent": -1}}}, "about_the_shells": "No symmetry was imposed on the runs. The approximate point group has those of the crystal's operations that keep the nearby atoms within 0.07 Å (0.2 Å in a flexible network, if its bonds match), and the main spins and their couplings within 15%, in HSE06 or on a mesh if one was run. Spins and tensors are averaged over it, since the supercell and its k-point often have less symmetry than the defect. Where they split like nuclei by more than that, the group found is too low. A shell is the nuclei of one element that lie about as far from the defect's middle and whose principal values match within about 5% of the largest, by symmetry or by chance. Its values are their mean, and its place, neighbours and axis are those of one of them. Only the defect's own atoms, those with the most spin and the most strongly coupled are given, and none that lies nearly as close to the defect's image in the next cell. The values are for one frozen structure, whose spin can be gathered on fewer atoms than ESR finds. A real centre that hops or tunnels between like distortions shows their average, and one on another of the host's sites may differ.", "approximate_point_group": "C3v", "shells": [{"nucleus": "¹³C", "count": 1, "role": "the defect's own and the one with the most spin in HSE06", "caution": "Some of these results are doubtful; see the notes after them.", "place_Å": "-1.03 1.03 1.03", "neighbours": "3 Si at 1.90 Å", "spin_on_each_atom": {"HSE06": 0.568, "DD-PBE0": 0.405, "r²SCAN": 0.468, "PBEsol": 0.174, "PBEsol on the mesh": 0.368}, "spin_in_its_sphere_in_HSE06": {"s": 0.019, "p": 0.28}, "isotropic_a_MHz": {"HSE06": 69.3, "DD-PBE0": 42.6, "r²SCAN": 91.8, "PBEsol": 19.9, "PBEsol on the mesh": 36.0}, "core's_part_of_a_in_HSE06_MHz": -58.9, "axial_b_MHz": {"HSE06": 49.1, "DD-PBE0": 35.5, "r²SCAN": 41.7, "PBEsol": 14.7, "PBEsol on the mesh": 31.5}, "principal_values_in_HSE06_MHz": [168, 20.2, 20.2], "axis_of_b_in_HSE06": "0.58 -0.58 -0.58", "notes_on_the_results": {"caution": ["Between the one k-point and the mesh, PBEsol differs by over a third in this shell's largest hyperfine coupling, so every method is rough there."]}}, {"nucleus": "¹⁴N", "count": 1, "role": "the defect's own", "caution": "Some of these results are doubtful; see the notes after them.", "place_Å": "1.03 -1.03 -1.03", "from_the_nearest_atom_with_the_most_spin_Å": 3.56, "neighbours": "3 Si at 1.83 Å", "spin_on_each_atom": {"HSE06": 0.008, "DD-PBE0": 0.007, "r²SCAN": 0.008, "PBEsol": 0.01, "PBEsol on the mesh": 0.008}, "spin_in_its_sphere_in_HSE06": {"s": 0.001, "p": 0.001}, "isotropic_a_MHz": {"HSE06": 4.3, "DD-PBE0": 5.42, "r²SCAN": 5.43, "PBEsol": 8.38, "PBEsol on the mesh": 4.42}, "core's_part_of_a_in_HSE06_MHz": 0.0, "axial_b_MHz": {"HSE06": 0.18, "DD-PBE0": 0.08, "r²SCAN": 0.14, "PBEsol": 0.13, "PBEsol on the mesh": 0.14}, "principal_values_in_HSE06_MHz": [4.67, 4.12, 4.12], "axis_of_b_in_HSE06": "0.58 -0.58 -0.58", "quadrupole_coupling_eQVzz/h_MHz": {"HSE06": -3.35, "DD-PBE0": -3.24, "r²SCAN": -3.23, "PBEsol": -2.96, "PBEsol on the mesh": -3.09}, "η_in_HSE06": 0.0, "notes_on_the_results": {"caution": ["Between the one k-point and the mesh, PBEsol differs by over a third in this shell's largest hyperfine coupling, so every method is rough there."]}}, {"nucleus": "²⁹Si", "count": 3, "caution": "Some of these results are doubtful; see the notes after them.", "place_Å": "-3.41 3.41 0.72", "from_the_nearest_atom_with_the_most_spin_Å": 3.38, "neighbours": "4 Si at 2.35 to 2.38 Å", "spin_on_each_atom": {"HSE06": 0.049, "DD-PBE0": 0.045, "r²SCAN": 0.047, "PBEsol": 0.028, "PBEsol on the mesh": 0.045}, "spin_in_its_sphere_in_HSE06": {"s": 0.004, "p": 0.021, "d": 0.001}, "isotropic_a_MHz": {"HSE06": -35.0, "DD-PBE0": -26.3, "r²SCAN": -33.6, "PBEsol": -15.3, "PBEsol on the mesh": -26.7}, "axial_b_MHz": {"HSE06": -7.22, "DD-PBE0": -6.58, "r²SCAN": -6.83, "PBEsol": -4.01, "PBEsol on the mesh": -6.23}, "principal_values_in_HSE06_MHz": [-49.4, -28.1, -27.4], "axis_of_b_in_HSE06": "0.59 -0.59 -0.55", "notes_on_the_results": {"caution": ["Between the one k-point and the mesh, PBEsol differs by over a third in this shell's largest hyperfine coupling, so every method is rough there."]}}, {"nucleus": "²⁹Si", "count": 3, "caution": "Some of these results are doubtful; see the notes after them.", "place_Å": "0.39 1.93 1.93", "from_the_nearest_atom_with_the_most_spin_Å": 1.9, "neighbours": "1 C at 1.90 Å and 3 Si at 2.38 to 2.41 Å", "spin_on_each_atom": {"HSE06": 0.004, "DD-PBE0": 0.01, "r²SCAN": 0.0, "PBEsol": 0.012, "PBEsol on the mesh": 0.017}, "spin_in_its_sphere_in_HSE06": {"s": -0.004, "p": -0.012, "d": 0.011}, "isotropic_a_MHz": {"HSE06": 34.8, "DD-PBE0": 22.3, "r²SCAN": 28.5, "PBEsol": 7.98, "PBEsol on the mesh": 16.2}, "axial_b_MHz": {"HSE06": 0.78, "DD-PBE0": 0.24, "r²SCAN": 0.68, "PBEsol": -0.52, "PBEsol on the mesh": -0.54}, "principal_values_in_HSE06_MHz": [36.4, 34.4, 33.6], "axis_of_b_in_HSE06": "0.78 -0.44 -0.44", "notes_on_the_results": {"caution": ["Between the one k-point and the mesh, PBEsol differs by over a third in this shell's largest hyperfine coupling, so every method is rough there."]}}, {"nucleus": "²⁹Si", "count": 6, "place_Å": "-0.68 -1.93 3.29", "from_the_nearest_atom_with_the_most_spin_Å": 3.74, "neighbours": "4 Si at 2.35 to 2.40 Å", "spin_on_each_atom": {"HSE06": 0.012, "DD-PBE0": 0.012, "r²SCAN": 0.013, "PBEsol": 0.01, "PBEsol on the mesh": 0.012}, "spin_in_its_sphere_in_HSE06": {"s": 0.001, "p": 0.005}, "isotropic_a_MHz": {"HSE06": -8.89, "DD-PBE0": -7.08, "r²SCAN": -8.82, "PBEsol": -4.37, "PBEsol on the mesh": -7.15}, "axial_b_MHz": {"HSE06": -1.65, "DD-PBE0": -1.63, "r²SCAN": -1.68, "PBEsol": -1.29, "PBEsol on the mesh": -1.45}, "principal_values_in_HSE06_MHz": [-12.2, -7.51, -6.96], "axis_of_b_in_HSE06": "0.67 -0.53 0.52"}, {"nucleus": "²⁹Si", "count": 3, "caution": "Some of these results are doubtful; see the notes after them.", "place_Å": "-4.76 4.75 -0.67", "from_the_nearest_atom_with_the_most_spin_Å": 5.54, "neighbours": "4 Si at 2.35 to 2.36 Å", "spin_on_each_atom": {"HSE06": 0.014, "DD-PBE0": 0.012, "r²SCAN": 0.012, "PBEsol": 0.009, "PBEsol on the mesh": 0.014}, "spin_in_its_sphere_in_HSE06": {"s": 0.001, "p": 0.005}, "isotropic_a_MHz": {"HSE06": -7.07, "DD-PBE0": -5.22, "r²SCAN": -6.31, "PBEsol": -3.6, "PBEsol on the mesh": -7.72}, "axial_b_MHz": {"HSE06": -1.89, "DD-PBE0": -1.73, "r²SCAN": -1.75, "PBEsol": -1.17, "PBEsol on the mesh": -1.77}, "principal_values_in_HSE06_MHz": [-10.9, -5.4, -4.96], "axis_of_b_in_HSE06": "0.65 -0.65 0.40", "notes_on_the_results": {"caution": ["Between the one k-point and the mesh, PBEsol differs by over a third in this shell's largest hyperfine coupling, so every method is rough there."]}}, {"nucleus": "²⁹Si", "count": 3, "place_Å": "-3.42 6.15 3.42", "from_the_nearest_atom_with_the_most_spin_Å": 6.14, "neighbours": "4 Si at 2.35 to 2.36 Å", "spin_on_each_atom": {"HSE06": 0.006, "DD-PBE0": 0.009, "r²SCAN": 0.008, "PBEsol": 0.008, "PBEsol on the mesh": 0.01}, "spin_in_its_sphere_in_HSE06": {"s": 0.001, "p": 0.003}, "isotropic_a_MHz": {"HSE06": -4.13, "DD-PBE0": -3.95, "r²SCAN": -5.12, "PBEsol": -3.85, "PBEsol on the mesh": -3.9}, "axial_b_MHz": {"HSE06": -1.05, "DD-PBE0": -1.45, "r²SCAN": -1.34, "PBEsol": -1.34, "PBEsol on the mesh": -1.59}, "principal_values_in_HSE06_MHz": [-6.23, -3.08, -3.06], "axis_of_b_in_HSE06": "-0.57 0.58 0.57"}, {"nucleus": "²⁹Si", "count": 3, "place_Å": "-2.06 4.79 2.06", "from_the_nearest_atom_with_the_most_spin_Å": 4.03, "neighbours": "4 Si at 2.35 to 2.36 Å", "spin_on_each_atom": {"HSE06": 0.0, "DD-PBE0": 0.003, "r²SCAN": 0.001, "PBEsol": 0.005, "PBEsol on the mesh": 0.004}, "spin_in_its_sphere_in_HSE06": {"s": -0.001, "p": -0.001, "d": 0.001}, "isotropic_a_MHz": {"HSE06": 4.93, "DD-PBE0": 3.91, "r²SCAN": 4.5, "PBEsol": 1.98, "PBEsol on the mesh": 2.96}, "axial_b_MHz": {"HSE06": -0.45, "DD-PBE0": -0.73, "r²SCAN": -0.66, "PBEsol": -0.87, "PBEsol on the mesh": -0.72}, "principal_values_in_HSE06_MHz": [5.6, 5.14, 4.04], "axis_of_b_in_HSE06": "-0.44 0.79 0.44"}], "agreement_between_methods": {"about": "Each is against HSE06. The overlap is 1 − Σ|s − s′|/Σ(|s| + |s′|) over all atoms, and is 1 where their spins are the same. The counts and the mean are over the shells above that have a principal value of 5 MHz or more in HSE06, and the mean is of the changes' sizes, in the principal value whose axis lies nearest to that of HSE06's largest.", "DD-PBE0": {"overlap_of_the_atoms'_spins": 0.82, "shells_with_the_same_sign_of_a": "7 of 7", "same_strongest_shell": true, "mean_change_in_the_largest_principal_value_percent": 21}, "r²SCAN": {"overlap_of_the_atoms'_spins": 0.88, "shells_with_the_same_sign_of_a": "7 of 7", "same_strongest_shell": true, "mean_change_in_the_largest_principal_value_percent": 9}, "PBEsol": {"overlap_of_the_atoms'_spins": 0.52, "shells_with_the_same_sign_of_a": "7 of 7", "same_strongest_shell": true, "mean_change_in_the_largest_principal_value_percent": 49}}, "host_crystal": {"space_group": "Fd-3m", "primitive_cell_Å": ["0.0000 2.7221 -2.7221", "-2.7221 -2.7221 0.0000", "0.0000 2.7221 2.7221"], "supercell_matrix": [[-3, -6, -3], [-3, 0, 3], [-3, 0, -3]], "nearest_image_Å": 16.3}, "run_times": ["a rough start in PBEsol or PBEsol+U, an HSE06 relaxation, and the couplings in HSE06 and then in the three other methods, and in PBEsol on a mesh, in VASP (216 atoms): 7,712 s on 32 vCPUs (AMD EPYC)."]}